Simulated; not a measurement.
{"formula": "CoP2O7", "space_group": "P2_1", "property": "magnetic ordering temperature, exchange couplings and magnons", "method": {"name": "r²SCAN+U (U = 2.3 eV on Co) fit to collinear orders' energies, with a classical Monte Carlo", "program": "The DFT code and UppASD 6.0.2", "known_error": "On oxides and fluorides with a U it was mostly too low, and came within a quarter of the measured ordering temperature for 7 of 9 in our first test but only 1 of 11 in a second, where it gave 0.1 to 2 times the measured one, and it was far too high for a ferromagnetic iodide."}, "notes": ["These values belong to the calculated collinear order, which may well not be the real one, and another order would have others.", "The couplings are from the energies of collinear orders, with the relaxed crystal held. 21 runs were made, in cells of up to 40 atoms. The k-meshes have 36 to 72 points.", "The Curie–Weiss temperature is much rougher than an ordering temperature, and can have the wrong sign where couplings compete.", "With the same couplings, quantum spins S would have mean-field and Curie–Weiss temperatures (S + 1)/S times as large as these classical ones.", "With a U the couplings and magnons may still be too strong. Classical spins order too low, which can hide that in the temperature.", "The remaining notes are on the crystal's structure and ground state.", "In our tests on oxides, the gap in r²SCAN with a U missed measured ones by 0.5 eV on average, and was about as often too wide as too narrow.", "r²SCAN+U can choose the wrong magnetic order, or give one to a crystal that really has none."], "caution": "Some of these results are doubtful; see the notes after them.", "structure": {"cell": {"a": 4.92, "b": 8.197, "c": 6.795, "beta": 105.22}, "sites": [["Co", "2a", 0.2171, 0, 0.2252], ["P", "2a", 0.25, 0.7365, 0.6111], ["P", "2a", 0.3701, 0.3145, 0.9999], ["O", "2a", 0.0117, 0.67, 0.6921], ["O", "2a", 0.1309, 0.4367, 0.9707], ["O", "2a", 0.139, 0.837, 0.4238], ["O", "2a", 0.282, 0.139, 0.0019], ["O", "2a", 0.43, 0.8578, 0.7802], ["O", "2a", 0.4394, 0.5947, 0.5845], ["O", "2a", 0.4676, 0.8396, 0.1605]], "relaxed_in": "r²SCAN+U (U = 2.3 eV on Co)", "starting_structure": "a calculated one from the Alexandria database"}, "values": {"neel_temperature_K": null}, "ground_state": {"method": "r²SCAN+U", "program": "dft", "energy_above_hull_meV_per_atom": 130, "magnetic_order": "antiferromagnetic", "kind_of_order_is_decided_in_this_method": false}, "notes_on_the_results": {"notes": ["The fit is too poor for any of the figures below to be given as a value. Such a misfit comes from couplings of more than two spins, from orbitals that are filled differently in different orders, or from longer couplings than could be fitted.", "They are fitted to E = −Σ J e·e over pairs of unit vectors, so a positive J favours parallel spins. There are 7 couplings, out to 7.3 Å, which take in those of longer bonds. Of the couplings, 3 are too small to tell from none, and taken as none. The fit misses the energies by 25 meV per spin, where those energies span 240 meV per spin. The spins are Co 3.0 μB, by the orders' net moments.", "The chief couplings in meV, each with the first atom's number of such neighbours and how their spins lie: Co–Co −24.6 (2 at 5.22 Å, opposed), −24.9 (2 at 5.75 Å, opposed), −29.2 (2 at 6.20 Å, opposed), −30.4 (2 at 6.28 Å, opposed).", "All of one atom's couplings add up to: Co +218 meV. In such a sum each counts as positive where it favours this order. In the model, parallel spins lie 218 meV per spin above this order, with the structure held.", "In the model this order is stable against every small turn, so no spiral, canting or other order lies lower.", "In a classical Monte Carlo (UppASD) it orders at 645 K, against 844 K in mean field. The Curie–Weiss temperature is −844 K for these classical spins.", "Magnons, by UppASD's linear spin-wave theory without anisotropy: their band is 144 meV wide, and long waves travel at 90 km/s in the fastest direction and 49 in the slowest.", "The remaining notes are on the crystal's structure and ground state.", "Another structure of this formula, one from the Materials Project in space group P-1, lies 8 meV per atom below the crystal.", "Against the structure on which the magnetic orders were first compared, the lowest one's relaxation strains the crystal by up to 1.4% and shifts atoms by up to 0.07 Å."]}, "run_times": {"this_property": ["r²SCAN+U single point, 21 runs (spin-polarised): from 20 s (20 atoms, 72 k-points) to 86 s (40 atoms, 48 k-points) on 16 vCPUs, summing to 17 min.", "UppASD, classical Heisenberg Monte Carlo temperature scan with the model's ground state and spin waves (2 spins and 8 couplings per cell, supercells of some thousands of spins): 14 s on 16 vCPUs (Intel Xeon).", "Together these used 4.7 vCPU-hours."]}}